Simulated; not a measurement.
{"material": "V₃Pd on GaN(10-10)", "family": "contacts to nitride semiconductors", "design": {"semiconductor": "GaN", "face": "(10-10)", "contact": "V3Pd"}, "name": "V₃Pd on GaN(10-10)", "semiconductor": "GaN", "semiconductor_face": "(10-10)", "contact": "V3Pd", "contact_structure": "relaxed from COD 1523039", "contact_space_group": "Pm-3n", "spin": "none, so any magnetic order is left out", "terminating_element": null, "segregated_element": null, "method": "Periodic cells of alternating semiconductor and contact, each with two interfaces and its own orientation of the contact, which takes the strain. The learned potential PET-MAD chose each cell's endings and arrangement. Our DFT code then relaxed all but the semiconductor's middle in r²SCAN (PAW, 480 eV). A barrier joins r²SCAN's Fermi level to the bulk's HSE06 band edges through the electrostatic potential in that middle, with spin–orbit coupling in the valence edge. It and the interface energy are means of the cell's two interfaces. The interface energy is against the bulk semiconductor and the strained contact, whose strain energy is the learned potential's, at the chemical potentials given, which are in the middle of any range that is left free, and against the pure element for any added atoms. That with no reservoir has each cell at the potentials that favour it least, of those that the two crystals allow. A relaxation has settled once its forces are under 0.12 eV/Å and the next step promises under 0.03 eV, or once they are under 0.35 eV/Å and two steps have gained under 0.03 eV.", "check_against_measurements": {"summary": "This method failed its comparison with measurements on such contacts. Against published electron barriers of 13 contacts on GaN and AlN, it was 1.16 eV off (root mean square), though studies of n-type and p-type layers differ by more than that among themselves. Within one study, the difference between two contacts was 1.00 eV off, which is worse than the 0.42 eV of predicting none. AlGaN₂, BN, most compounds and interface energies are unchecked. That comparison came before the search was made to favour stoichiometric faces, and a rerun of most of its cases was still worse than predicting none. The calculated gaps of GaN and AlN are 3.15 and 5.61 eV, against a measured 3.43 (Liu et al., MRS Proceedings) and 6.02 (Physical Review B 82, 075208, 2010). So these values are this method's, and aren't known to be a real contact's.", "properties": {}}, "notes": ["with one cell, the barrier is that of the arrangement found, and another search could give a different one", "every interface is clean and at 0 K; the search lets the outer 3 to 4 Å of each crystal mix, which for a reactive metal can take up most or all of the contact, as that may be only 11 Å thick", "the search is short and can miss the lowest arrangement, and the barriers have no image lowering or band bending", "the k-mesh is shifted to leave out the zone's centre, so states at a band's very edge aren't sampled; a negative barrier means that the Fermi level lies in the band, and its size is rough", "VASP supplied the band edges' small steps from the k-mesh to the true extrema, and the spin–orbit shift", "in choosing the cells, any more or less N than a stoichiometric face has was priced at whichever end of the semiconductor's range of chemical potentials favours it least"], "electron_barrier_eV": 0.77, "hole_barrier_eV": 2.38, "hse06_band_gap_eV": 3.15, "interface_energy_J_per_m2": 1.49, "interface_energy_with_no_reservoir_J_per_m2": 1.69, "values_are": "means over the cells", "cells_without_a_result": 0, "barrier_standard_error_eV": 0.27, "barrier_standard_error_is": "from the 0.27 eV by which such a contact's cells usually scatter", "chemical_potentials_against_the_elements_eV": {"Ga": -0.65, "N": -0.65, "V": -0.09, "Pd": -0.28}, "cells": [{"contact_face": "(100)", "contact_strains_percent": [2.4, -5.7], "area_angstrom2": 66.2, "formula": "Ga53N55Pd17V55", "electron_barrier_eV": 0.77, "hole_barrier_eV": 2.38, "interface_energy_J_per_m2": 1.49, "k_mesh": [4, 4, 1], "largest_force_eV_per_angstrom": 0.133, "relaxation_settled": true, "thickest_mixed_layer_angstrom": 0.8, "contact_atoms": 72, "contact_atoms_over_3.6_angstrom_from_the_semiconductors": 44, "structure_from_the_learned_potential": {"lattice_angstrom": [[-6.377, 0.0, 0.0], [-3.188, -10.388, 0.0], [-0.94, 3.082, 33.289]], "species": ["V", "V", "V", "Pd", "Pd", "Pd", "V", "V", "V", "V", "V", "N", "V", "V", "V", "V", "N", "N", "Ga", "Ga", "Ga", "Ga", "N", "Ga", "Ga", "N", "Ga", "N", "N", "Ga", "N", "N", "N", "Ga", "N", "N", "Ga", "Ga", "Ga", "Ga", "N", "Ga", "N", "Ga", "N", "Ga", "N", "Ga", "N", "Ga", "N", "Ga", "N", "Ga", "N", "Ga", "N", "Ga", "N", "Ga", "N", "Ga", "N", "Ga", "N", "Ga", "N", "Ga", "N", "Ga", "N", "Ga", "N", "Ga", "N", "Ga", "N", "Ga", "N", "Ga", "N", "Ga", "N", "Ga", "N", "Ga", "N", "Ga", "N", "Ga", "N", "Ga", "N", "Ga", "N", "Ga", "N", "Ga", "N", "Ga", "N", "Ga", "N", "Ga", "Ga", "N", "Ga", "N", "N", "Ga", "N", "N", "Ga", "N", "Ga", "Ga", "N", "Ga", "N", "Ga", "V", "N", "N", "N", "V", "V", "V", "Pd", "V", "Pd", "V", "V", "V", "V", "V", "V", "Pd", "V", "V", "V", "Pd", "V", "Pd", "V", "V", "V", "V", "V", "V", "V", "V", "V", "V", "Pd", "Pd", "Pd", "V", "V", "V", "Pd", "Pd", "Pd", "V", "V", "V", "V", "V", "V", "V", "V", "V", "V", "V", "V", "V", "V", "V", "Pd", "Pd", "Pd"], "cartesian_positions_angstrom": [[-1.942, -2.823, -12.493], [-5.152, -6.22, -12.539], [-8.353, -9.748, -12.479], [-3.465, -1.073, -11.501], [-3.591, -8.015, -11.51], [-6.792, -4.587, -11.337], [-2.802, -5.497, -11.279], [-7.494, -7.173, -11.358], [-6.003, -1.801, -11.322], [-5.981, -8.766, -11.352], [-4.328, -3.664, -11.162], [-1.463, -1.628, -10.756], [-4.957, -5.846, -10.075], [-2.212, -3.275, -10.033], [-8.027, -9.727, -10.011], [-1.27, 0.164, -10.229], [-3.442, -4.736, -9.499], [-6.162, -9.683, -9.347], [-4.29, -1.802, -9.229], [-2.937, -7.604, -9.173], [-6.535, -7.638, -9.084], [-6.203, -3.41, -9.093], [-3.212, -9.636, -9.005], [-6.358, -5.192, -7.368], [-3.219, -5.146, -7.407], [-3.256, -1.918, -7.501], [-3.135, 0.044, -7.378], [-3.178, -7.088, -7.333], [-6.375, -2.029, -7.383], [-6.354, -0.082, -7.288], [-6.366, -7.146, -7.248], [-1.624, -4.557, -6.486], [-4.761, -4.548, -6.417], [-1.624, -2.603, -6.519], [-7.938, -9.748, -6.448], [-4.757, -9.759, -6.425], [-4.747, -7.803, -6.419], [-4.789, -2.602, -6.407], [-7.984, -7.792, -6.387], [-1.603, -5.18, -4.601], [-7.975, -7.139, -4.587], [-4.776, -5.201, -4.576], [-4.777, -7.154, -4.6], [-7.961, -10.386, -4.582], [-4.78, -1.947, -4.597], [-4.787, -10.403, -4.577], [-1.61, -1.971, -4.653], [-3.188, -7.789, -3.682], [-3.188, -9.746, -3.682], [-6.377, -7.789, -3.682], [-6.377, -9.746, -3.682], [-6.377, -2.595, -3.682], [-6.377, -4.552, -3.682], [-3.188, -2.595, -3.682], [-3.188, -4.552, -3.682], [-6.377, -5.192, -1.841], [-6.377, -7.148, -1.841], [-3.188, -5.192, -1.841], [-3.188, -7.148, -1.841], [-6.377, -10.386, -1.841], [-3.188, -1.955, -1.841], [-3.188, -10.386, -1.841], [-6.377, -1.955, -1.841], [-7.971, -7.789, -0.92], [-7.971, -9.746, -0.92], [-4.783, -7.789, -0.92], [-4.783, -9.746, -0.92], [-4.783, -2.595, -0.92], [-4.783, -4.552, -0.92], [-1.594, -2.595, -0.92], [-1.594, -4.552, -0.92], [-4.783, -5.192, 0.92], [-4.783, -7.148, 0.92], [-1.594, -5.192, 0.92], [-7.971, -7.148, 0.92], [-4.783, -10.386, 0.92], [-1.594, -1.955, 0.92], [-7.971, -10.386, 0.92], [-4.783, -1.955, 0.92], [-6.377, -7.789, 1.841], [-6.377, -9.746, 1.841], [-3.188, -7.789, 1.841], [-3.188, -9.746, 1.841], [-3.188, -2.595, 1.841], [-3.188, -4.552, 1.841], [-6.377, -2.595, 1.841], [-6.377, -4.552, 1.841], [-3.188, -5.192, 3.682], [-3.188, -7.148, 3.682], [-6.377, -5.192, 3.682], [-6.377, -7.148, 3.682], [-3.188, -10.386, 3.682], [-6.377, -1.955, 3.682], [-6.377, -10.386, 3.682], [-3.188, -1.955, 3.682], [-4.768, -7.792, 4.574], [-4.758, -9.743, 4.599], [-7.965, -7.798, 4.567], [-7.983, -9.754, 4.612], [-1.606, -2.601, 4.591], [-1.621, -4.559, 4.639], [-4.779, -2.585, 4.586], [-4.786, -4.542, 4.61], [-1.52, -0.001, 6.424], [-4.876, -5.136, 6.426], [-7.95, -7.131, 6.399], [-4.779, -0.018, 6.452], [-1.651, -1.953, 6.441], [-4.782, -1.974, 6.454], [-1.681, -5.183, 6.488], [-4.688, -7.116, 6.44], [-6.33, -9.611, 7.131], [-3.086, -7.924, 7.277], [-6.475, -4.489, 7.334], [-6.328, -7.668, 7.283], [-6.416, -2.583, 7.298], [-3.135, -9.845, 7.532], [-3.22, -2.535, 7.501], [-3.309, -4.667, 7.582], [-6.132, -10.146, 8.918], [-4.065, -6.017, 8.888], [-5.957, -6.499, 8.952], [-2.617, -7.414, 9.21], [-6.673, -2.408, 9.24], [-6.859, -4.661, 9.348], [-3.396, -4.06, 9.702], [-0.5, -0.429, 9.756], [-4.461, -1.535, 9.788], [-8.564, -9.294, 9.825], [-4.625, -8.338, 10.029], [-2.051, -2.299, 10.042], [-7.034, -7.374, 10.104], [-2.767, -6.386, 10.904], [-6.05, -3.128, 10.986], [-6.191, -10.1, 11.278], [-1.993, -4.035, 12.065], [-4.518, -4.915, 12.043], [-5.298, -0.558, 12.214], [-6.91, -5.757, 12.199], [-3.737, -9.244, 12.316], [-1.297, -1.418, 12.349], [-3.738, -2.345, 12.297], [-7.771, -8.347, 12.374], [-5.294, -7.48, 12.416], [-6.069, -3.17, 13.5], [-6.124, -10.078, 13.566], [-2.955, -6.591, 13.476], [-2.092, -2.302, 14.698], [-8.503, -9.238, 14.743], [-5.279, -5.752, 14.612], [-0.536, -0.547, 14.749], [-6.941, -7.458, 14.705], [-3.746, -4.017, 14.542], [-4.521, -1.418, 14.708], [-4.508, -8.36, 14.751], [-7.71, -4.88, 14.618], [-6.125, -3.155, 15.874], [-6.11, -10.083, 15.928], [-2.916, -6.612, 15.87], [-1.323, -1.413, 17.157], [-7.709, -8.352, 17.111], [-4.505, -4.87, 17.014], [-3.749, -9.217, 17.194], [-6.932, -5.755, 17.064], [-3.743, -2.286, 17.116], [-5.288, -0.559, 17.163], [-5.3, -7.456, 17.09], [-2.098, -4.0, 17.067], [-6.101, -3.155, 18.332], [-6.111, -10.075, 18.368], [-2.916, -6.609, 18.314], [-2.099, -2.305, 19.54], [-8.462, -9.231, 19.532], [-5.278, -5.734, 19.417], [-0.559, -0.523, 19.627], [-6.931, -7.448, 19.459], [-3.734, -4.018, 19.435], [-4.515, -1.421, 19.602], [-4.535, -8.302, 19.551], [-7.709, -4.89, 19.494]]}, "structure_relaxed_in_r2scan": {"lattice_angstrom": [[-6.377, 0.0, 0.0], [-3.188, -10.388, 0.0], [-0.804, 3.073, 33.303]], "species": ["V", "V", "V", "Pd", "Pd", "Pd", "V", "V", "V", "V", "V", "N", "V", "V", "V", "V", "N", "N", "Ga", "Ga", "Ga", "Ga", "N", "Ga", "Ga", "N", "Ga", "N", "N", "Ga", "N", "N", "N", "Ga", "N", "N", "Ga", "Ga", "Ga", "Ga", "N", "Ga", "N", "Ga", "N", "Ga", "N", "Ga", "N", "Ga", "N", "Ga", "N", "Ga", "N", "Ga", "N", "Ga", "N", "Ga", "N", "Ga", "N", "Ga", "N", "Ga", "N", "Ga", "N", "Ga", "N", "Ga", "N", "Ga", "N", "Ga", "N", "Ga", "N", "Ga", "N", "Ga", "N", "Ga", "N", "Ga", "N", "Ga", "N", "Ga", "N", "Ga", "N", "Ga", "N", "Ga", "N", "Ga", "N", "Ga", "N", "Ga", "N", "Ga", "Ga", "N", "Ga", "N", "N", "Ga", "N", "N", "Ga", "N", "Ga", "Ga", "N", "Ga", "N", "Ga", "V", "N", "N", "N", "V", "V", "V", "Pd", "V", "Pd", "V", "V", "V", "V", "V", "V", "Pd", "V", "V", "V", "Pd", "V", "Pd", "V", "V", "V", "V", "V", "V", "V", "V", "V", "V", "Pd", "Pd", "Pd", "V", "V", "V", "Pd", "Pd", "Pd", "V", "V", "V", "V", "V", "V", "V", "V", "V", "V", "V", "V", "V", "V", "V", "Pd", "Pd", "Pd"], "cartesian_positions_angstrom": [[-1.956, -2.815, -12.506], [-5.168, -6.252, -12.542], [-8.395, -9.8, -12.49], [-3.442, -1.073, -11.474], [-3.609, -8.012, -11.493], [-6.791, -4.597, -11.404], [-2.792, -5.477, -11.218], [-7.514, -7.194, -11.355], [-5.986, -1.835, -11.29], [-6.036, -8.822, -11.384], [-4.319, -3.69, -11.15], [-1.442, -1.613, -10.79], [-4.93, -5.837, -10.04], [-2.197, -3.242, -10.028], [-8.049, -9.743, -10.034], [-1.292, 0.186, -10.251], [-3.391, -4.708, -9.452], [-6.199, -9.674, -9.331], [-4.293, -1.835, -9.232], [-2.929, -7.601, -9.186], [-6.562, -7.631, -9.097], [-6.224, -3.466, -9.133], [-3.23, -9.641, -9.001], [-6.338, -5.175, -7.379], [-3.21, -5.132, -7.435], [-3.268, -1.911, -7.479], [-3.149, 0.052, -7.392], [-3.175, -7.085, -7.337], [-6.376, -2.011, -7.344], [-6.36, -0.083, -7.292], [-6.371, -7.141, -7.246], [-1.616, -4.547, -6.48], [-4.742, -4.539, -6.401], [-1.627, -2.598, -6.523], [-7.945, -9.732, -6.441], [-4.767, -9.746, -6.428], [-4.748, -7.791, -6.434], [-4.798, -2.599, -6.405], [-7.987, -7.778, -6.392], [-1.603, -5.174, -4.621], [-7.975, -7.133, -4.573], [-4.772, -5.2, -4.59], [-4.776, -7.153, -4.592], [-7.962, -10.382, -4.596], [-4.779, -1.942, -4.58], [-4.788, -10.399, -4.594], [-1.611, -1.966, -4.635], [-3.188, -7.789, -3.682], [-3.188, -9.746, -3.682], [-6.377, -7.789, -3.682], [-6.377, -9.746, -3.682], [-6.377, -2.595, -3.682], [-6.377, -4.552, -3.682], [-3.188, -2.595, -3.682], [-3.188, -4.552, -3.682], [-6.377, -5.192, -1.841], [-6.377, -7.148, -1.841], [-3.188, -5.192, -1.841], [-3.188, -7.148, -1.841], [-6.377, -10.386, -1.841], [-3.188, -1.955, -1.841], [-3.188, -10.386, -1.841], [-6.377, -1.955, -1.841], [-7.971, -7.789, -0.92], [-7.971, -9.746, -0.92], [-4.783, -7.789, -0.92], [-4.783, -9.746, -0.92], [-4.783, -2.595, -0.92], [-4.783, -4.552, -0.92], [-1.594, -2.595, -0.92], [-1.594, -4.552, -0.92], [-4.783, -5.192, 0.92], [-4.783, -7.148, 0.92], [-1.594, -5.192, 0.92], [-7.971, -7.148, 0.92], [-4.783, -10.386, 0.92], [-1.594, -1.955, 0.92], [-7.971, -10.386, 0.92], [-4.783, -1.955, 0.92], [-6.377, -7.789, 1.841], [-6.377, -9.746, 1.841], [-3.188, -7.789, 1.841], [-3.188, -9.746, 1.841], [-3.188, -2.595, 1.841], [-3.188, -4.552, 1.841], [-6.377, -2.595, 1.841], [-6.377, -4.552, 1.841], [-3.188, -5.192, 3.682], [-3.188, -7.148, 3.682], [-6.377, -5.192, 3.682], [-6.377, -7.148, 3.682], [-3.188, -10.386, 3.682], [-6.377, -1.955, 3.682], [-6.377, -10.386, 3.682], [-3.188, -1.955, 3.682], [-4.769, -7.786, 4.596], [-4.763, -9.733, 4.571], [-7.968, -7.801, 4.573], [-7.976, -9.754, 4.589], [-1.608, -2.602, 4.604], [-1.627, -4.557, 4.622], [-4.772, -2.588, 4.604], [-4.783, -4.545, 4.604], [-1.524, 0.004, 6.406], [-4.899, -5.146, 6.441], [-7.97, -7.134, 6.388], [-4.76, -0.023, 6.446], [-1.652, -1.939, 6.426], [-4.747, -1.975, 6.458], [-1.72, -5.193, 6.492], [-4.701, -7.121, 6.458], [-6.324, -9.616, 7.132], [-3.085, -7.954, 7.287], [-6.508, -4.457, 7.265], [-6.361, -7.677, 7.3], [-6.406, -2.565, 7.269], [-3.135, -9.864, 7.442], [-3.186, -2.528, 7.551], [-3.358, -4.729, 7.634], [-6.065, -10.142, 8.936], [-4.22, -6.114, 8.945], [-6.131, -6.404, 8.87], [-2.754, -7.489, 9.199], [-6.58, -2.475, 9.225], [-6.944, -4.613, 9.313], [-3.31, -4.123, 9.663], [-0.428, -0.546, 9.819], [-4.393, -1.572, 9.798], [-8.417, -9.233, 9.933], [-4.491, -8.463, 10.149], [-1.968, -2.271, 10.046], [-6.842, -7.428, 10.19], [-2.703, -6.506, 10.883], [-5.919, -3.269, 10.964], [-6.075, -10.14, 11.314], [-1.898, -4.066, 12.042], [-4.39, -4.963, 12.115], [-5.183, -0.607, 12.231], [-6.79, -5.81, 12.205], [-3.588, -9.284, 12.395], [-1.175, -1.45, 12.332], [-3.63, -2.391, 12.309], [-7.613, -8.41, 12.418], [-5.134, -7.496, 12.466], [-5.96, -3.199, 13.52], [-5.99, -10.121, 13.612], [-2.797, -6.642, 13.514], [-1.977, -2.343, 14.678], [-8.382, -9.274, 14.768], [-5.151, -5.789, 14.643], [-0.407, -0.605, 14.748], [-6.818, -7.504, 14.758], [-3.637, -4.065, 14.554], [-4.395, -1.456, 14.763], [-4.383, -8.4, 14.807], [-7.589, -4.92, 14.637], [-5.994, -3.201, 15.911], [-5.984, -10.124, 15.95], [-2.795, -6.652, 15.924], [-1.202, -1.464, 17.138], [-7.592, -8.402, 17.147], [-4.384, -4.917, 17.059], [-3.627, -9.272, 17.219], [-6.816, -5.789, 17.092], [-3.63, -2.331, 17.173], [-5.167, -0.594, 17.224], [-5.18, -7.5, 17.135], [-1.978, -4.046, 17.085], [-5.981, -3.189, 18.336], [-5.998, -10.141, 18.368], [-2.789, -6.634, 18.347], [-1.975, -2.33, 19.541], [-8.356, -9.264, 19.581], [-5.165, -5.784, 19.477], [-0.42, -0.553, 19.613], [-6.8, -7.488, 19.476], [-3.62, -4.045, 19.478], [-4.382, -1.463, 19.668], [-4.416, -8.353, 19.542], [-7.598, -4.913, 19.518]]}}], "notes_on_the_results": {"notes": ["the search could add or remove atoms at the chemical potentials given, as if from a reservoir, and the interface energy includes what that gained; had the two crystals been their only source, with pure elements left over, the same cells would give 1.69 J/m², or less if those elements reacted in turn"]}, "run_times": ["structure search with the learned potential PET-MAD (180 atoms): 751 s on 16 vCPUs (Intel Xeon).", "r²SCAN relaxation in our DFT code (180 atoms): 441 s on 16 vCPUs (AMD EPYC).", "r²SCAN single point in our DFT code (180 atoms): 2,179 s on 16 vCPUs (AMD EPYC)."]}